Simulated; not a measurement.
{"formula": "ZnTe", "space_group": "F-43m", "property": "relaxed structure and ground state", "method": {"name": "SCAN", "program": "VASP 6.6.1", "in_general": "The crystal is relaxed with density functional theory in VASP, a plane-wave PAW code, using SCAN, a meta-GGA functional, with spin. DFT starts from a learned potential's guess (PET-MAD or PET-OMat) where that lies near the starting structure, and from the starting structure too where the guess goes far. A few collinear magnetic orders are tried wherever a moment survives, and the relaxation keeps the starting symmetry unless such an order lowers it. All this is at 0 K, for perfectly ordered crystals, without zero-point energy, spin–orbit coupling, a Hubbard U or long-range dispersion forces. VASP gives the energies, forces and stresses, and our own optimiser moves the atoms and the cell, with the stress corrected for the finite cutoff.", "caveats": ["Spin–orbit coupling, which is left out, may narrow this gap. In our tests on 257 tellurides, pooled over methods from PBE and r²SCAN to hybrids and G₀W₀, it took 0.2 eV off the gap in the median, and up to 0.6."]}, "structure": {"cell": {"a": 6.089}, "sites": [["Zn", "4a", 0, 0, 0], ["Te", "4c", 0.25, 0.25, 0.25]], "relaxed_in": "SCAN", "starting_structure": "a measured one from the Crystallography Open Database", "before_relaxation": {"space_group": "F-43m", "cell": {"a": 6.079}, "sites": [["Zn", "4a", 0, 0, 0], ["Te", "4c", 0.25, 0.25, 0.25]]}}, "values": {"volume_Å3_per_atom": 28.22, "density_g_per_cm3": 5.68, "formation_energy_eV_per_atom": -0.477, "band_gap_eV": 1.59, "least_direct_gap_eV": 1.59, "magnetic_order": "none"}, "measured": ["Measured at an unlisted temperature: a = 6.089 Å (Juza et al., Zeitschrift für anorganische und allgemeine Chemie 285, 61, 1956; COD 1540181). The relaxed volume is the same.", "The calculation began from the structure of COD 1523214 (Baudour et al., Journal of Physics and Chemistry of Solids, 1989, doi:10.1016/0022-3697(89)90493-9)."], "notes_on_the_results": {"notes": ["Relaxed ZnTe: space group F-43m, 2 atoms in the primitive cell, 28.22 Å³ per atom, 5.68 g/cm³", "Neighbours: Zn has 4 Te at 2.64 Å [ZnTe₄ tetrahedron]. Te has 4 Zn at 2.64 Å.", "Formation energy: −0.477 eV per atom, from hcp Zn (space group P6_3/mmc) and trigonal Te (space group P3_121).", "Magnetism: no moments survive from a start with parallel spins.", "Band gap (SCAN): 1.59 eV, direct, at Γ. Spin–orbit coupling, which is left out, may narrow this gap. In our tests on 257 tellurides, pooled over methods from PBE and r²SCAN to hybrids and G₀W₀, it took 0.2 eV off the gap in the median, and up to 0.6."]}, "run_times": {"this_calculation": ["VASP, SCAN single point, 2 runs (2 atoms): 42 s (5×5×5 k-mesh, spin-polarised, light settings) and 49 s (7×7×7 k-mesh) on 4 vCPUs (Intel Xeon).", "The learned potential PET-OMat, finite-difference Hessian to precondition DFT's relaxation (2 atoms): 9 s on 4 vCPUs (AMD EPYC).", "VASP, SCAN relaxation (2 atoms, 5×5×5 k-mesh, 3 steps): 1.8 min on 4 vCPUs (Intel Xeon).", "VASP, SCAN single point with band energies (2 atoms, 6×6×6 k-mesh, bands at 54 k-points): 1.8 min on 4 vCPUs (Intel Xeon).", "Together these used 21 vCPU-minutes."]}}